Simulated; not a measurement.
{"formula": "Tl6MnNbS8", "space_group": "P-43m", "property": "orbital make-up of the electronic states", "method": {"name": "r²SCAN+rVV10, with Löwdin's projections of the states", "program": "our DFT code", "known_error": "In our tests on 61 crystals, our DFT code and VASP agreed within 0.05 eV on a centre and 1 point on a share nine times in ten, but another choice of orbitals often changes a share by 10 to 60% of itself, and typically moves a centre by 0.1 eV, or by 0.3 for an early metal's d and 0.7 for a metal's p."}, "notes": ["Our DFT code projects the states on free atoms' orbitals, made orthogonal by Löwdin's method, and our own script averages over energy, so counts and shares are approximate.", "A shell's centre is the mean energy of the middle 80% of its filled states, over all its element's atoms, and its marks are the means around their 10% and 90% points. Its count includes its share of the bonds, so a formally empty shell has one too.", "Energies are from the valence-band top, and states are counted down to −12 eV, or −17 for Tl 6s, Tl 6p, Nb 4d and S 3p. A shell may have gaps between its marks, so its centre is a mean and needn't be a level. Weight in a distant band can pull a mark far out, and the centre too.", "The shares of the highest filled and the lowest empty state are means over any states that are degenerate with them. Those within 0.3 eV can differ, since a flatter band nearby can outweigh that state.", "The rest of the states lies in shells that aren't named, such as most elements' outer s, or in no orbital, as between the atoms. Most metals' empty p shells aren't projected on, so their neighbours' counts and shares take in part of that weight.", "These states are calculated without spin–orbit coupling, which would split Tl 6p, and could mix or swap the make-up of the band edges.", "The remaining notes are on the crystal's structure and ground state.", "The ground state's two gaps alone don't show whether spin–orbit coupling has inverted the bands.", "r²SCAN+rVV10 can choose the wrong magnetic order, or give one to a crystal that really has none."], "caution": "The crystal's structure or ground state is in some doubt; see the notes after the results.", "values": {"filled_shells": {"Tl 6s": {"electrons_per_atom": 1.8, "centre_eV": -5.09, "lower_mark_eV": -6.8, "upper_mark_eV": -1.8}, "Tl 6p": {"electrons_per_atom": 1.0, "centre_eV": null, "lower_mark_eV": null, "upper_mark_eV": -2.2}, "Mn 3d": {"electrons_per_atom": 5.4, "centre_eV": -3.61, "lower_mark_eV": -4.9, "upper_mark_eV": -1.5}, "Nb 4d": {"electrons_per_atom": 3.8, "centre_eV": null, "lower_mark_eV": null, "upper_mark_eV": -2.0}, "S 3p": {"electrons_per_atom": 4.5, "centre_eV": -3.14, "lower_mark_eV": -5.2, "upper_mark_eV": -1.7}}, "shares_within_0.3_eV_of_the_valence_band_top_percent": {"S 3p": 60, "Mn 3d": 19, "Tl 6s": 15, "Tl 6p": 3, "Nb 4d": 1, "the rest": 3}, "shares_within_0.3_eV_of_the_conduction_band_bottom_percent": {"S 3p": 50, "Mn 3d": 36, "Tl 6p": 5, "Tl 6s": 2, "Nb 4d": 1, "the rest": 6}, "shares_of_the_highest_filled_state_percent": {"S 3p": 65, "Tl 6s": 17, "Mn 3d": 15, "Nb 4d": 2, "the rest": 1}, "shares_of_the_lowest_empty_state_percent": {"Mn 3d": 39, "S 3p": 38, "Tl 6p": 15, "the rest": 9}, "other_spins_edge_below_the_valence_band_top_eV": 1.52, "other_spins_edge_above_the_conduction_band_bottom_eV": 0.75, "top_and_bottom_have_opposite_spins": false}, "structure": {"cell": {"a": 7.557}, "sites": [["Tl", "3c", 0, 0.5, 0.5], ["Tl", "3d", 0.5, 0, 0], ["Mn", "1a", 0, 0, 0], ["Nb", "1b", 0.5, 0.5, 0.5], ["S", "4e", 0.1613, 0.1613, 0.1613], ["S", "4e", 0.6743, 0.6743, 0.6743]], "relaxed_in": "r²SCAN+rVV10", "starting_structure": "a calculated one, made by putting other elements into a structure from the Materials Project or the Crystallography Open Database and relaxing it with the learned potential PET-OMat"}, "ground_state": {"method": "r²SCAN+rVV10", "program": "our DFT code", "energy_above_hull_meV_per_atom": 46, "magnetic_order": "ferromagnetic"}, "notes_on_the_results": {"notes": ["Part of Tl 6p lies far down, among the s bands, which pull its lower mark down to −13.2 eV, and can pull its centre too, which comes out at −5.37 eV, so neither is given as a value.", "Part of Nb 4d lies far down, among the s bands, which pull its lower mark down to −10.1 eV, and can pull its centre too, which comes out at −3.98 eV, so neither is given as a value.", "The remaining notes are on the crystal's structure and ground state.", "The gap depends on the magnetic order: on the k-points of the final runs in r²SCAN+rVV10, an order with opposed spins at +7.7 meV per Mn has a gap about 0.9 eV wider than the given order's.", "Calculated moments can open a gap as narrow as this crystal's in one that is really a metal, as r²SCAN's do in TaSe₂, though a real gap may also be wider."]}, "run_times": {"this_property": ["Our DFT code, r²SCAN+rVV10 single point with density of states (16 atoms, 4×4×4 k-mesh, 8×8×8 k-mesh for the density of states, spin-polarised): 48 s on 16 vCPUs (AMD EPYC)."]}}